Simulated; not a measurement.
{"formula": "Mn4Ge2CN", "space_group": "P-3m1", "property": "electric field gradients and quadrupole couplings", "method": {"name": "r²SCAN", "program": "dft", "known_error": "In our tests on 74 crystals, none a known magnet or with a U, 83 quadrupole couplings lay typically 10% from the measured ones, but small ones can be far off, and in four salts with nearly degenerate d orbitals Fe's Mössbauer splittings were mostly 1.6 to 3 times too large."}, "notes": ["The gradients are for atoms at rest. Vzz is the tensor's principal value of largest size. A coupling is the size of eQVzz/h, for the isotope's tabulated quadrupole moment Q (Stone, IAEA, INDC(NDS)-0833, 2021). A site's number counts its element's sites in the structure's order.", "The gradients are those of the magnetic state, whose order, uneven filling of the orbitals or slight distortion can give a site a gradient or an asymmetry that the structure's symmetry forbids. Where it makes a site's atoms differ, the largest is given. An NQR line leaves out the hyperfine field of that order, which would split it.", "The remaining notes are on the crystal's structure and ground state.", "r²SCAN can give a metal moments that are too large, or that the real one lacks, and can choose the wrong order.", "r²SCAN's large moments on Mn made several metals' volumes over 5% too large in our tests."], "caution": "Some of these results are doubtful; see the notes after them.", "values": {"sites": {"Mn1": {"Vzz_1e21_V_per_m2": 0.27, "asymmetry": 0.52, "Vzz_axis": "at 68° to its shortest bond (to C)", "isotope": "55Mn", "quadrupole_coupling_size_MHz": 2.19, "highest_NQR_line_MHz": 0.626}, "Mn2": {"Vzz_1e21_V_per_m2": -0.77, "asymmetry": 0.78, "Vzz_axis": "at right angles to c", "isotope": "55Mn", "quadrupole_coupling_size_MHz": 6.16, "highest_NQR_line_MHz": 1.69}, "Ge": {"Vzz_1e21_V_per_m2": -15.9, "asymmetry": 0.29, "isotope": "73Ge", "quadrupole_coupling_size_MHz": 75.4, "highest_NQR_line_MHz": 12.5}, "C": {"Vzz_1e21_V_per_m2": -0.34, "asymmetry": 0.02}, "N": {"Vzz_1e21_V_per_m2": 0.37, "asymmetry": 0.63, "isotope": "14N", "quadrupole_coupling_size_MHz": 0.183, "highest_NQR_line_MHz": 0.166}}}, "structure": {"cell": {"a": 2.998, "c": 12.418}, "sites": [["Mn", "2d", "1/3", "2/3", 0.087], ["Mn", "2d", "1/3", "2/3", 0.4088], ["Ge", "2d", "1/3", "2/3", 0.7542], ["C", "1a", 0, 0, 0], ["N", "1b", 0, 0, 0.5]], "relaxed_in": "r²SCAN", "starting_structure": "a calculated one from the Open Quantum Materials Database"}, "ground_state": {"method": "r²SCAN", "program": "dft", "energy_above_hull_meV_per_atom": 103, "magnetic_order": "antiferromagnetic"}, "notes_on_the_results": {"notes": ["At Mn1, a coarser mesh of k-points changes the gradient by 18%.", "By Löwdin's projections, Mn1's d orbitals hold 5.67 electrons, and dxy + dx²−y² − (dxz + dyz)/2 − dz² is +0.01, with z along the axis of Vzz; Mn2's d orbitals hold 5.54 electrons, and dxy + dx²−y² − (dxz + dyz)/2 − dz² is −0.05, with z along the axis of Vzz. These counts move charge from anions to cations, so they compare only between sites with like neighbours, and to about 0.03 electron. A positive imbalance makes Vzz more positive, but uneven p orbitals, which aren't counted, often outweigh it.", "At Ge, C and N, a coarser mesh of k-points may change the gradient by up to a quarter, or by 0.04 × 10²¹ V/m² where it is small.", "The remaining notes are on the crystal's structure and ground state.", "In its magnetic order, a distortion strains the crystal by up to 0.4% and shifts atoms by up to 0.08 Å, which is averaged out in the structure that is given."]}, "run_times": {"this_property": ["r²SCAN single point with electric field gradients, 2 runs (16 atoms, spin-polarised): 59 s (432 k-points) and 1.7 min (936 k-points) on 16 vCPUs (AMD EPYC).", "r²SCAN single point (16 atoms, 432 k-points, spin-polarised): 84 s on 16 vCPUs (AMD EPYC).", "Together these used 65 vCPU-minutes."]}}